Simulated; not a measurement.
{"formula": "Mg3RhPt2", "space_group": "P4/mmm", "property": "optical response and colour of a metal", "method": {"name": "r²SCAN", "program": "dft", "known_error": "In our tests on 21 metals, its reflectance near 633 nm missed the measured one by 4 percentage points in the median, but by 19 to 28 in copper, TiN and AuAl₂, and in an earlier test by 38 in VN."}, "notes": ["The spectrum is that of independent particles, without local fields or spin–orbit coupling. The free electrons' damping isn't calculated, but taken as 0.1 eV. The transitions between bands are smeared by 0.1 eV, and their lifetimes, which would smooth peaks and dips, are left out.", "A reflectance is a flat surface's at normal incidence, and the colour is that of its mirror reflection in daylight. They and ε are means over polarisations. The film is free-standing and has that mean ε, and the sunlight is AM1.5G. The sphere is far smaller than the wavelength, and a value for a range is a mean over photon energy.", "The lowest plasmon is taken as the first energy at which ε₁ rises through zero with an ε₂ under 2, or under 5 if that zero is sharp. The strongest peak of energy loss can lie far higher. Over 8 eV ε₁ often grazes zero, so the plasmon can be many eV wide, and another zero could have counted. Its energy hasn't been tested against measurement."], "structure": {"cell": {"a": 3.127, "c": 9.276}, "sites": [["Mg", "1a", 0, 0, 0], ["Mg", "2g", 0, 0, 0.3398], ["Rh", "1d", 0.5, 0.5, 0.5], ["Pt", "2h", 0.5, 0.5, 0.1688]], "relaxed_in": "r²SCAN", "starting_structure": "a calculated one from the Alexandria database"}, "values": {"unscreened_plasma_energy_of_free_electrons_eV": 5.22, "least_unscreened_plasma_energy_over_polarisations_eV": 5.04, "polarisation_of_plasmon_and_onset": "none, as they are those of the mean ε", "lowest_plasmon_eV": 15.57, "interband_onset_eV": null, "reflectance_percent": {"450 nm": 57, "550 nm": 66, "633 nm": 73, "650 nm": 74}, "permittivity_at_633_nm": {"ε1": -15, "ε2": 15}, "interband_ε2": {"0.5 eV": 67, "0.75 eV": 71, "1 eV": 46, "1.25 eV": 36, "1.5 eV": 29, "2 eV": 14, "3 eV": 8.5, "5 eV": 4.9}, "plasmonic_quality_−ε1/ε2_at_633_nm": 1.0, "colour_CIELAB": {"L*": 86, "a*": 2, "b*": 8, "C*": 9}, "sunlight_absorbed_by_an_opaque_piece_percent": 29, "daylight_through_a_10_nm_film_percent": 31, "width_of_hyperbolic_range_eV": 0.0, "absorption_of_a_small_sphere_in_water_um2_per_um3": {"400 to 700 nm": 22, "700 to 1350 nm": 3.4}, "mean_interband_ε2_from_800_to_2500_nm": 50}, "ground_state": {"method": "r²SCAN", "program": "dft", "energy_above_hull_meV_per_atom": 25, "magnetic_order": "none"}, "notes_on_the_results": {"notes": ["The free electrons' plasma energy is 5.22 eV (5.3 across c and 5.0 along c). The mean ε₁ first rises through zero at 6.93 eV, but with an ε₂ of 2.5 that is too damped to count as a plasmon. With such a loss a zero counts only if its width is under a fifth of its energy, and this one's width is 3.70 eV. The lowest zero that is sharp, or has little loss, is the plasmon at 15.57 eV.", "The mean ε₂ of the transitions between bands is already over 1 at 0.3 eV, the lowest energy that is looked at, so no onset is given. A clear window, in which it stays under 1 just above the plasmon, is looked for only where the plasmon lies under 5 eV.", "At 633 nm, depending on the polarisation, it reflects 74% across c and 70% along c, a contrast of 5 points by the unrounded values.", "The absorption of a small sphere of it in water has no strong, clear peak between 0.5 and 5 eV, but rises to 91 μm² per μm³ by 5 eV. The sphere's plasmon needs ε₁ near −3.5 and a small ε₂.", "From 6.81 eV to 7.09 eV, ε₁ is negative for one polarisation and positive for another. But to count as hyperbolic it has to be larger in size than ε₂ in both, and no such range is 0.05 eV wide. Within that stretch it comes nearest at 6.98 eV, where ε is 0.20 + 2.5i across c and −0.19 + 2.5i along c.", "The remaining notes are on the crystal's structure and ground state.", "The crystal lies 25 meV per atom above another structure of this formula, one built by analogy with a form of Li₂Mg₃Rh, in space group P-3m1."]}, "run_times": {"this_property": ["r²SCAN single point with independent-particle optics (6 atoms, 726 k-points, 363-point k-mesh for the optics, 87 bands, k·p interpolation between the k-points): 40 s on 4 vCPUs (Intel Xeon)."]}}